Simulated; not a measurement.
{"material": "amorphous Sb₃₃Se₆₇", "nominal_atomic_percent": {"Sb": 33.0, "Se": 67.0}, "how_its_cells_were_made": "A learned potential (a NEP) made 4 melts of about 100 atoms. Molecular dynamics on the forces of r²SCAN+rVV10, by our DFT code at Γ and a low cutoff, cooled them from 1200 to 300 K at 14 K/ps, under 0.3 GPa. The same functional and build, without spin, then relaxed each glass's atoms and volume at 0 K. The load was chosen to bring six trial glasses near their measured densities when a learned potential cooled them. So fast a quench leaves more disorder than a real glass has, and keeps some of its melt's bonds. The composition may really crystallise or unmix.", "cells": 4, "density": {"method": "The volume that r²SCAN+rVV10 gave in our DFT code, after its own quench.", "known_error": "It wasn't checked against measurements of glasses with Sb or Te.", "g_per_cm3": 5.0}, "thermal_conductivity": {"method": "Calculated by the harmonic theory of Allen and Feldman, in r²SCAN+rVV10 without spin, by our plane-wave PAW DFT code. That relaxed each cell's atoms again at its volume, to 0.003 eV/Å, and found its force constants by perturbation theory, at 300 eV and Γ. They were interpolated to 4×4×4 wavevectors, with the long-ranged forces of the Born charges. A mode's diffusivity sums its couplings to the others by the heat flux, and we gave that sum's delta function a Gaussian's standard deviation of 0.32 to 0.34 meV, which is four spacings of the lower half of the modes. The modes have Bose–Einstein statistics, and the structure is frozen at every temperature. Anharmonicity, the long free paths of sound waves, any electrons' heat and a film's interfaces are left out.", "known_error": "It usually reads low, and it failed its check on changes. For about 35 chalcogenide glasses and films at room temperature, it gave a median of about 0.75 of the measured value, and 0.6 to 1.15 for eight in ten. Most bulk selenides read about 0.7, as did Ge₂Sb₂Te₅, the best-measured film, while one laboratory's films and two Te-rich glasses mostly read high. It followed the changes among bulk Ge–Ga–Se glasses, but among like tellurides it did worse than assuming none. Other temperatures are unchecked, and many such glasses soften or crystallise below 600 K. Those checks were on cells that learned potentials had cooled, and none has tested cells that DFT cooled.", "numerical_tests": "In tests on about ten chalcogenide cells, another k-point moved the value at 300 K by up to 4%, and the recommended 500 eV by about 1% at most. Leaving out the Born charges' forces lowered it by 2 to 6%. VASP's force constants, with our own sum, gave 7% more in one cell. Twice the atoms moved GeSe₂'s by −1 ± 3%.", "at_300_k_w_per_m_k": 0.153, "its_standard_error_over_the_cells": 0.007, "by_cell_at_300_k_w_per_m_k": {"1": 0.158, "2": 0.17, "3": 0.134, "4": 0.15}, "thermal_diffusivity_at_300_k_mm2_per_s": 0.118, "by_temperature_w_per_m_k": {"100 K": 0.138, "150 K": 0.147, "200 K": 0.15, "250 K": 0.152, "300 K": 0.153, "400 K": 0.154, "500 K": 0.154, "600 K": 0.155}}, "thermodynamics": {"method": "Our harmonic sums over the same r²SCAN+rVV10 modes of our DFT code, at constant volume.", "known_error": "They weren't checked against measurements. They leave out anharmonicity, expansion, the glass transition and the configurational entropy.", "heat_capacity_j_per_g_k": {"100 K": 0.204, "150 K": 0.234, "200 K": 0.247, "250 K": 0.254, "300 K": 0.258, "400 K": 0.262, "500 K": 0.264, "600 K": 0.265}, "vibrational_entropy_at_300_k_j_per_k_and_mole_of_atoms": 45.2, "zero_point_energy_mev_per_atom": 22.2}, "vibrations": {"method": "Our sums over the same harmonic r²SCAN+rVV10 modes and Allen–Feldman diffusivities of our DFT code, with the cells pooled. A participation ratio is 1 where all atoms share a mode's energy equally.", "known_error": "They weren't checked against measurements. In four cells of various glasses, VASP's wavenumbers agreed within about 5 cm⁻¹ (root mean square). So small a cell describes the lowest band poorly, and overstates a localised mode's participation ratio.", "columns": ["per cent of the modes", "their mean diffusivity in mm²/s", "per cent of the conductivity at 300 K", "their mean participation ratio at Γ", "per cent of the infrared intensity at Γ, by the Born charges of every cell"], "by_wavenumber_per_cm": {"0 to 20": [3.3, 0.418, 12.2, 0.45, 0.5], "20 to 40": [10.8, 0.261, 24.6, 0.5, 2.2], "40 to 60": [12.6, 0.183, 20.0, 0.48, 4.0], "60 to 80": [12.5, 0.132, 14.3, 0.44, 6.0], "80 to 100": [11.2, 0.099, 9.6, 0.39, 8.4], "100 to 120": [8.6, 0.07, 5.2, 0.28, 8.4], "120 to 140": [3.1, 0.03, 0.8, 0.1, 4.8], "140 to 160": [2.4, 0.038, 0.8, 0.1, 12.1], "160 to 180": [6.2, 0.059, 3.0, 0.18, 21.6], "180 to 200": [8.8, 0.063, 4.5, 0.24, 15.9], "200 to 220": [10.2, 0.049, 4.0, 0.23, 10.5], "220 to 240": [5.5, 0.024, 1.0, 0.13, 4.2], "240 to 260": [2.1, 0.002, 0.0, 0.03, 0.9], "260 to 280": [2.7, 0.001, 0.0, 0.03, 0.4]}}, "dielectric_response": {"method": "Perturbation theory in r²SCAN+rVV10 by our DFT code, on one shifted k-point, with the ions' part from the harmonic modes at Γ. One soft mode can dominate that part in a cell, so these are medians over every cell.", "known_error": "These weren't checked against measurements, and defect levels in a quenched cell's gap can inflate them. In 99 chalcogenide cells the electronic constant was a median 6% above that of a method in VASP, and the static one 9%. In cell 2, the program warned that the k-points may be too few for this response.", "electronic_dielectric_constant": 9.79, "static_dielectric_constant": 22.4, "mean_born_charges_e": {"Sb": 2.99, "Se": -1.48}}, "run_times": ["r²SCAN+rVV10 dynamics in our DFT code, for one of a quench's four stages, 16 runs (97 to 103 atoms): 2,938 to 8,348 s each on 16 vCPUs (AMD EPYC, Intel Xeon).", "r²SCAN+rVV10 relaxation in our DFT code, 4 runs (97 to 103 atoms): 106 to 332 s each on 8 vCPUs (AMD EPYC, Intel Xeon).", "r²SCAN+rVV10 relaxation, perturbation theory with a field and Allen–Feldman sums in our DFT code, 4 runs (97 to 103 atoms): 2,929 to 8,452 s each on 16 vCPUs (Intel Xeon)."]}